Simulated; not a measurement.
{"formula": "La3Mg4Ni4", "space_group": "Immm", "property": "orbital make-up of the electronic states", "method": {"name": "r²SCAN, with Löwdin's projections of the states", "program": "our DFT code", "known_error": "In our tests on 61 crystals, our DFT code and VASP agreed within 0.05 eV on a centre and 1 point on a share nine times in ten, but another choice of orbitals often changes a share by 10 to 60% of itself, and typically moves a centre by 0.1 eV, or by 0.3 for an early metal's d and 0.7 for a metal's p."}, "notes": ["Our DFT code projects the states on free atoms' orbitals, made orthogonal by Löwdin's method, and our own script averages over energy, so counts and shares are approximate.", "A shell's centre is the mean energy of the middle 80% of its filled states, over all its element's atoms, and its marks are the means around their 10% and 90% points. Its count includes its share of the bonds, so a formally empty shell has one too.", "Energies are from the Fermi level, and states are counted down to −12 eV, or −17 for La 5d. A shell may have gaps between its marks, so its centre is a mean and needn't be a level. Weight in a distant band can pull a mark far out, and the centre too.", "Densities of states are of both spins, and are converged to about 5%, except beside narrow peaks and in dips. Those at the Fermi level are averaged over about 0.1 eV, so beside a steep edge they take in its tail.", "The rest of the states lies in shells that aren't named, such as most elements' outer s, or in no orbital, as between the atoms. Most metals' empty p shells aren't projected on, so their neighbours' counts and shares take in part of that weight.", "The d shell of La is wide enough to take in part of the neighbours' states, so its weight in the filled states and at the Fermi level can be too high.", "The f shell of La is empty in the free atom, so its count is mixed in from other states, and its weight in the filled states and at the Fermi level depends much on the projection."], "structure": {"cell": {"a": 3.793, "b": 8.156, "c": 14.947}, "sites": [["La", "2a", 0, 0, 0], ["La", "4j", 0.5, 0, 0.3876], ["Mg", "8l", 0, 0.315, 0.3226], ["Ni", "4h", 0, 0.2224, 0.5], ["Ni", "4i", 0, 0, 0.2462]], "relaxed_in": "r²SCAN", "starting_structure": "a calculated one from the Alexandria database"}, "values": {"filled_shells": {"La 5d": {"electrons_per_atom": 2.7, "centre_eV": -1.97, "lower_mark_eV": -3.7, "upper_mark_eV": -0.3}, "La 4f": {"electrons_per_atom": 0.2, "centre_eV": -1.29, "lower_mark_eV": -2.3, "upper_mark_eV": -0.2}, "Ni 3d": {"electrons_per_atom": 9.0, "centre_eV": -1.62, "lower_mark_eV": -2.2, "upper_mark_eV": -1.1}}, "states_at_the_fermi_level_per_eV_per_atom": 0.56, "mean_states_per_eV_per_atom_in_ranges_from_the_fermi_level": {"−1.5 to 0 eV": 1.24, "−0.3 to 0 eV": 0.67, "0 to 0.3 eV": 0.58, "0 to 1.5 eV": 0.68}, "shares_at_the_fermi_level_percent": {"La 5d": 42, "Ni 3d": 20, "La 4f": 4, "the rest": 34}, "states_at_the_fermi_level_per_eV_per_atom_of_its_element": {"La 5d": 0.86, "La 4f": 0.089, "Ni 3d": 0.31}}, "ground_state": {"method": "r²SCAN", "program": "our DFT code", "energy_above_hull_meV_per_atom": 53, "magnetic_order": "none"}, "notes_on_the_results": {"notes": ["Within 1.5 eV of the Fermi level the density of states, per eV and atom and averaged over about 0.1 eV, is highest (5.03) at −1.45 eV. It stays above half of that from −1.88 to −1.32 eV, which reaches beyond those 1.5 eV. Within 1.5 eV of the Fermi level it is lowest (0.43) at −0.65 eV."]}, "run_times": {"this_property": ["Our DFT code, r²SCAN single point with density of states (11 atoms, 10×10×10 k-mesh, 18×18×18 k-mesh for the density of states): 1.9 min on 16 vCPUs (AMD EPYC)."]}}